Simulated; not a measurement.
{"formula": "Ta4Fe4Si7", "space_group": "I4/mmm", "property": "band gap", "method": {"name": "HSE06, without phonons or spin–orbit coupling", "program": "dft", "known_error": "In our tests HSE06 closed several narrow gaps, of up to 0.3 eV, and an optical one of 0.75 eV. A zero can also be false where the real crystal has a lower symmetry."}, "notes": ["The remaining notes are on the crystal's structure and ground state.", "r²SCAN can give a metal moments that are too large, or that the real one lacks, and can choose the wrong order."], "values": {"band_gap_eV": 0.0}, "structure": {"cell": {"a": 12.692, "c": 4.867}, "sites": [["Ta", "8h", 0.3665, 0.3665, 0], ["Ta", "8i", 0.1889, 0, 0], ["Fe", "16k", 0.1494, 0.6494, 0.25], ["Si", "4e", 0, 0, 0.2502], ["Si", "8h", 0.2074, 0.2074, 0], ["Si", "8i", 0.4067, 0, 0], ["Si", "8j", 0.2058, 0.5, 0]], "relaxed_in": "r²SCAN", "starting_structure": "a calculated one from the Materials Project"}, "ground_state": {"method": "r²SCAN", "program": "dft", "energy_above_hull_meV_per_atom": 0, "band_gap_eV": 0.0, "band_gap_with_spin_orbit_eV": 0.0, "magnetic_order": "antiferromagnetic"}, "run_times": {"this_property": ["HSE06 single point with band energies (30 atoms, 81 k-points, bands at 5 k-points, spin-polarised): 16 min on 32 vCPUs (Intel Xeon).", "HSE06 single point (30 atoms, 81 k-points, spin-polarised): 2.0 h on 16 vCPUs (AMD EPYC).", "Together these used 41 vCPU-hours."]}}